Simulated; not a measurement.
{"formula": "Na2Fe(SO4)2·2H2O", "space_group": "P2_1/c", "property": "band gap and magnetic moments under pressure", "method": {"name": "r²SCAN+U (U = 2.5 eV on Fe), from cells of slightly less and more volume with the shape and atoms relaxed, at 0 K", "program": "dft", "known_error": "In our tests of r²SCAN on nine mostly stiff crystals without moments, the gap's dE/d ln V was on average 1.0 eV from the measured one and its dE/dP 7 meV per GPa, though a soft crystal's error per GPa can be many times that, and those tests say nothing of a magnet's slopes."}, "notes": ["The remaining notes are on the crystal's structure and ground state.", "In our tests on oxides, the gap in r²SCAN with a U missed measured ones by 0.5 eV on average, and was about as often too wide as too narrow.", "r²SCAN+U can choose the wrong magnetic order, or give one to a crystal that really has none."], "caution": "Some of these results are doubtful; see the notes after them.", "values": {"gap_slope_with_pressure_meV_per_GPa": -3.3, "gap_slope_with_log_volume_eV": 0.15, "least_direct_gap_slope_with_log_volume_eV": 0.17, "log_moment_slope_with_log_volume": 0.0, "hydrostatic_bulk_modulus_GPa": 45.6}, "structure": {"cell": {"a": 5.72, "b": 12.916, "c": 5.453, "beta": 105.96}, "sites": [["Na", "4e", 0.4243, 0.1175, 0.7464], ["Fe", "2a", 0, 0, 0], ["H", "4e", 0.0927, 0.2044, -0.0027], ["H", "4e", 0.3172, 0.1533, 0.1885], ["S", "4e", 0.223, 0.6175, 0.0734], ["O", "4e", 0.013, 0.1696, 0.4894], ["O", "4e", 0.1886, 0.1402, 0.0299], ["O", "4e", 0.2318, 0.5397, 0.873], ["O", "4e", 0.2661, 0.5609, 0.3225], ["O", "4e", 0.4245, 0.6914, 0.0909]], "relaxed_in": "r²SCAN+U (U = 2.5 eV on Fe)", "starting_structure": "a calculated one from the Materials Project"}, "ground_state": {"method": "r²SCAN+U", "program": "dft", "energy_above_hull_meV_per_atom": 0, "band_gap_eV": 3.61, "magnetic_order": "antiferromagnetic"}, "notes_on_the_results": {"notes": ["With 2% less and more volume (steps of 0.02 in ln V), and the shape and atoms relaxed, in the same magnetic order, the pressure changes by +0.99 and −0.83 GPa, which is a bulk modulus of 45.6 GPa. Each 1% of volume changes a by 0.32%, b by 0.43% and c by 0.23%, and the angles too.", "The r²SCAN+U gap changes by −2 meV when squeezed and by +4 meV when stretched, so dE/d ln V is 0.15 eV and dE/dP is −3.3 meV per GPa.", "The least direct gap changes by −2 meV when squeezed and by +5 meV when stretched, so its dE/d ln V is 0.17 eV and its dE/dP is −3.8 meV per GPa. The two sides differ, so that slope is rough.", "The integral of the spin density's size, which is 0.21 μB per atom, changes by 0.00% when squeezed and by −0.01% when stretched, so d ln m/d ln V is 0.00.", "A slope of under 1 eV in the volume is within the method's error, so even its sign is unsure."]}, "run_times": {"this_property": ["r²SCAN+U relaxation in a fixed cell, 9 runs (76 atoms, 56 k-points, spin-polarised): from 2.1 min (2 steps) to 6.9 min (7 steps) on 16 vCPUs (AMD EPYC), summing to 38 min.", "r²SCAN+U single point with band energies, 3 runs (76 atoms, 56 k-points, bands at 34 k-points, spin-polarised): 2.2 to 2.4 min each on 16 vCPUs (AMD EPYC), summing to 6.9 min.", "Together these used 12 vCPU-hours."]}}